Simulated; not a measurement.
{"case": "C in place of Si at the interface of TiSi(010) on Si(110)", "method": "The results below are calculated by density functional theory, and not measured. Each follows the name of its functional. The learned potential PET-MAD relaxed 298 starting structures. From its lowest and undistorted sites, r²SCAN in our DFT code (PAW, 500 eV, Gaussian smearing of 0.1 eV) relaxed 27 to 0.02 eV/Å on a shifted 3×3 k-mesh, and gave the listed sites' values on 6×5. The slab has a dipole correction. Its two ends are held, at the distance that PET-MAD's relaxation or else the clean cell gave, unless r²SCAN's stress across it was over 0.3 GPa and so reset that. HSE06, also in our DFT code, ran on the whole cell at r²SCAN's structures. Its value is its difference from r²SCAN on 4×3, added to r²SCAN's. Taking that on 3×3 instead moves the energies and shifts that are given by up to 0.01 eV. For 4 of HSE06's sites our DFT code warned that a state with a gap or unpaired electrons might lie lower, which wasn't pursued. Band edges are the bulk crystal's in the same functional, placed in the cell by the potential at its atoms. For the lower density, only each region's lowest site, and any undistorted rival of a distorted one, were relaxed again by r²SCAN in a wider cell, with spin where they had it and values on 3×3. The meshes leave a change of under about 0.03 eV between the densities unresolved. A site has spin only where a moment is given. Nothing has spin–orbit coupling.", "check_against_measurements": "This method failed its check against measurements: r²SCAN missed 14 segregation and partition energies at silicides and germanides by 0.46 eV (root mean square), against 0.28 eV for guessing zero, though nearly all of those rest on one study each and about half weren't at equilibrium. Its shifts at the lowest site missed 22 measured changes in the effective barrier, mostly at unknown densities of dopant, by 0.26 eV, against 0.29 eV for guessing no change, and had the right sign for only 11 of the 15 that were 0.1 eV or more. No measurement tested the segregation energy from the semiconductor's interior, which site is lowest, the barriers themselves, or any value in HSE06 or at the lower density.", "numerical_checks": "In 24 cases at contacts, r²SCAN single points in VASP came within 0.08 eV of our DFT code's for one segregation energy each and any shift, and a finer k-mesh moved those by up to 0.04 eV. A longer search found no lower site for that energy but for a form of Se in Si that only a dense sheet can take. A slab thinner by a fifth moved four dopants' energies at one contact by up to 0.07 eV from the semiconductor's interior and 0.13 eV from the metal's.", "limits": "This is one ordered interface at 0 K, with one dopant atom in each cell. It has no steps, dislocations, vacancies, clusters or second phases, which can dominate a real sample, and nothing tests whether so much of the dopant would dissolve.", "interface": "Calculated figures here are r²SCAN's, unless another method is named. TiSi (FeB type, space group Pnma, with a = 6.51, b = 3.63 and c = 4.99 Å before straining) is laid with its (010) face on Si(110), and its [1 0 −1] direction along the semiconductor's [0 0 1]. The semiconductor has r²SCAN's own lattice, and the contact is strained to fit it, by −0.2% along that direction and −2.8% across it, with a shear strain of 3.8%. That leaves it under a mean compression of 5.2 GPa, which a relaxed film lacks. That stress raises a dopant's energy inside the contact by about 0.16 eV for each 5 Å³ that it adds, and does the opposite for one that shrinks the crystal. This orientation was picked because it fits a small cell, and needn't be the one in which a real film grows. The Si ends in a plane of 6 Si. The next plane has 2 Si, and the one over it 4 Ti and 4 Si. At the interface, 2 Si lie off the contact's own sites, and are counted with it. The bonds from the semiconductor to the contact, up to 1.2 times the sum of the covalent radii, are 7 Si–Ti of 2.59 to 3.10 Å and 6 Si–Si of 2.33 to 2.62 Å. The slab has 29 Å of the semiconductor under 16 Å of the contact. The contact's far face is held on the strained crystal's sites, and is bare. The clean slab is calculated without spin, though r²SCAN would give that face moments of up to 0.3 μB an atom. Hydrogen closes every bond of the semiconductor's far face. The learned potential PET-MAD searched over where each crystal ends and how the two lie, with single atoms of Ti and Si added or removed, and r²SCAN relaxed 10 of its lowest structures. The lowest of those was taken. Short anneals with that potential then found no lower arrangement of the same atoms. The search may have missed a lower structure, and kept only abrupt ones, so any mixing or further reaction of the two crystals is left out. The structure wasn't compared with a measured one.", "definitions": "The segregation energy is that of the cell with C on the lowest site found at the interface, less that with it on the lowest found in one side's interior, both in place of Si. It is negative where the dopant prefers the interface, which reaches from about 4.8 Å under the boundary to 4.4 Å over it. The boundary is the height at which Si, below, meets TiSi. The energies in sites count from that lowest site at the interface. Every cell is neutral and has one dopant, so in an interior too the dopants form a sheet. Its carriers can pass to the other side, 1 to 2 nm away, so that reference isn't a bulk crystal's at a set Fermi level. The shift is the doped cell's barrier for electrons less the clean cell's, from the electrostatic potential at the deep atoms of each side, so that it includes any band bending in the first 1 to 2 nm. The barrier for holes changes by as much the other way. A barrier lies between the Fermi level and a band edge of bulk Si, and is negative where the Fermi level is in that band. C was also tried in place of Ti or as an interstitial, with DFT only where the potential put that near the lowest. Sites that replace different atoms are compared at the chemical potentials that the crystals Si and TiSi set.", "warnings": ["Some of these results are doubtful; see the notes after them."], "dopant_density_in_1e14_per_cm2": 1.59, "segregation_energy_eV": {"from the interior of Si": {"r2SCAN": -0.9, "HSE06": -0.83}, "from the interior of TiSi": {"r2SCAN": -1.21, "HSE06": -1.24}}, "electron_barrier_shift_eV": {"r2SCAN": 0.04, "HSE06": 0.05}, "lowest_site_at_the_interface": {"relaxed_in": "r2SCAN", "place": "the second atomic layer of TiSi", "sort": "in place of Si", "height_over_the_boundary_A": 2.2, "neighbours": "2 Si at 1.93 Å and 5 Ti at 2.25 to 2.60 Å", "replaces_atom": 121, "moved_off_that_site_A": 0.6}, "partition_energy_eV": {"inside TiSi less inside Si": {"r2SCAN": 0.31, "HSE06": 0.41}}, "barriers_eV": {"r2SCAN": {"clean": {"for electrons": 0.29, "for holes": 0.49}, "doped": {"for electrons": 0.33, "for holes": 0.45}}, "HSE06": {"clean": {"for electrons": 0.42, "for holes": 0.73}, "doped": {"for electrons": 0.47, "for holes": 0.68}}}, "at_a_lower_density_in_r2SCAN": {"dopant_density_in_1e14_per_cm2": 0.8, "segregation_energy_eV": {"from the interior of Si": -0.98, "from the interior of TiSi": -1.25}, "electron_barrier_shift_eV": 0.02, "neighbours_at_the_interface": "2 Si at 1.93 Å and 5 Ti at 2.23 to 2.64 Å"}, "over_all_sorts_of_site_in_r2SCAN": {"lowest_sort": {"at the interface": "in place of Si", "inside Si": "in place of Si", "inside TiSi": "as an interstitial"}, "segregation_energy_eV": {"from the interior of Si": -0.9, "from the interior of TiSi": -0.88}, "electron_barrier_shift_eV": 0.04}, "sites": [{"relaxed_in": "r2SCAN", "place": "the interior of Si", "sort": "in place of Si", "height_over_the_boundary_A": -16.1, "neighbours": "4 Si at 1.99 to 2.04 Å", "replaces_atom": 57, "counts_as_the_interface": false, "energy_eV": {"r2SCAN": 0.9, "HSE06": 0.83}}, {"relaxed_in": "r2SCAN", "place": "the fifth atomic layer of Si", "sort": "in place of Si", "height_over_the_boundary_A": -8.4, "neighbours": "4 Si at 1.99 to 2.03 Å", "replaces_atom": 66, "counts_as_the_interface": false, "energy_eV": {"r2SCAN": 0.88}}, {"relaxed_in": "r2SCAN", "place": "the third atomic layer of Si", "sort": "in place of Si", "height_over_the_boundary_A": -4.6, "neighbours": "4 Si at 1.96 to 2.03 Å", "replaces_atom": 89, "counts_as_the_interface": true, "energy_eV": {"r2SCAN": 0.67, "HSE06": 0.58}, "electron_barrier_shift_eV": {"r2SCAN": 0.01, "HSE06": 0.0}}, {"relaxed_in": "r2SCAN", "place": "the second atomic layer of Si", "sort": "in place of Si", "height_over_the_boundary_A": -2.8, "neighbours": "4 Si at 1.97 to 2.00 Å", "replaces_atom": 92, "counts_as_the_interface": true, "energy_eV": {"r2SCAN": 0.53}, "electron_barrier_shift_eV": {"r2SCAN": 0.09}}, {"relaxed_in": "r2SCAN", "place": "the first atomic layer of Si", "sort": "in place of Si", "height_over_the_boundary_A": -0.8, "neighbours": "4 Si at 1.96 to 2.03 Å and 1 Ti at 2.57 Å", "replaces_atom": 93, "counts_as_the_interface": true, "energy_eV": {"r2SCAN": 0.66}, "electron_barrier_shift_eV": {"r2SCAN": -0.04}}, {"relaxed_in": "r2SCAN", "place": "the first atomic layer of TiSi", "sort": "in place of Si", "height_over_the_boundary_A": 1.1, "neighbours": "3 Si at 1.94 to 1.99 Å and 3 Ti at 2.36 to 2.51 Å", "replaces_atom": 135, "moved_off_that_site_A": 0.4, "counts_as_the_interface": true, "energy_eV": {"r2SCAN": 0.33}, "electron_barrier_shift_eV": {"r2SCAN": -0.02}}, {"relaxed_in": "r2SCAN", "place": "the second atomic layer of TiSi", "sort": "in place of Si", "height_over_the_boundary_A": 2.2, "neighbours": "2 Si at 1.93 Å and 5 Ti at 2.25 to 2.60 Å", "replaces_atom": 121, "moved_off_that_site_A": 0.6, "counts_as_the_interface": true, "energy_eV": {"r2SCAN": 0.0, "HSE06": 0.0}, "electron_barrier_shift_eV": {"r2SCAN": 0.04, "HSE06": 0.05}}, {"relaxed_in": "r2SCAN", "place": "the second atomic layer of TiSi", "sort": "in place of Si", "height_over_the_boundary_A": 2.2, "neighbours": "2 Si at 1.92 to 1.94 Å and 5 Ti at 2.23 to 2.56 Å", "replaces_atom": 106, "moved_off_that_site_A": 0.6, "counts_as_the_interface": true, "energy_eV": {"r2SCAN": 0.33}, "electron_barrier_shift_eV": {"r2SCAN": -0.04}}, {"relaxed_in": "r2SCAN", "place": "the second atomic layer of TiSi", "sort": "in place of Si", "height_over_the_boundary_A": 2.2, "neighbours": "2 Si at 1.91 to 1.99 Å and 5 Ti at 2.17 to 2.67 Å", "replaces_atom": 122, "moved_off_that_site_A": 0.7, "counts_as_the_interface": true, "energy_eV": {"r2SCAN": 0.37}, "electron_barrier_shift_eV": {"r2SCAN": 0.16}}, {"relaxed_in": "r2SCAN", "place": "the interior of TiSi", "sort": "as an interstitial", "height_over_the_boundary_A": 5.2, "neighbours": "2 Si at 1.89 to 1.90 Å and 4 Ti at 2.04 to 2.49 Å", "counts_as_the_interface": false, "energy_eV": {"r2SCAN": 0.88}}, {"relaxed_in": "r2SCAN", "place": "the interior of TiSi", "sort": "in place of Si", "height_over_the_boundary_A": 7.1, "neighbours": "2 Si at 2.21 to 2.22 Å and 7 Ti at 2.37 to 2.61 Å", "replaces_atom": 134, "counts_as_the_interface": false, "energy_eV": {"r2SCAN": 1.28}}, {"relaxed_in": "r2SCAN", "place": "the interior of TiSi", "sort": "in place of Si", "height_over_the_boundary_A": 7.2, "neighbours": "2 Si at 2.19 Å and 7 Ti at 2.36 to 2.65 Å", "replaces_atom": 118, "counts_as_the_interface": false, "energy_eV": {"r2SCAN": 1.21, "HSE06": 1.24}}], "change_in_an_electrons_potential_energy": {"about": "In r²SCAN, with the dopant on that lowest site: the median over the other atoms in slices of 4 Å, against the deep atoms of Si.", "height_over_the_boundary_A": [-30, -27, -23, -18, -13, -9, -6, -2, 2, 6, 10, 14, 16], "eV": [0.0, 0.0, 0.0, 0.0, 0.0, 0.0, 0.01, 0.02, -0.08, -0.05, -0.04, -0.04, -0.04]}, "structures": {"about": "Cartesian positions in Å, both relaxed in r²SCAN. The doped one has the lowest site at the interface, and began from PET-MAD's relaxed structure. Atoms count from 1.", "cell": [[3.8496, 5.4442, 0.0], [-7.6993, 5.4442, 0.0], [0.0, 0.0, 60.0668]], "boundary_z": 37.27, "held_atoms": [1, 2, 3, 4, 13, 14, 15, 16, 25, 26, 27, 28, 37, 38, 39, 40, 41, 42, 149, 150, 151, 152, 153, 154, 155, 156, 169, 170, 171, 172, 173, 174, 175, 176], "clean": ["Si -3.870 5.435 7.718", "Si -1.946 6.774 7.718", "Si -1.946 8.147 9.627", "Si -3.870 4.062 9.627", "Si -3.870 5.424 11.549", "Si -1.945 6.785 11.549", "Si -1.944 8.146 13.472", "Si -3.869 4.063 13.472", "Si -3.868 5.424 15.397", "Si -1.943 6.785 15.397", "Si -1.943 8.146 17.322", "Si -3.867 4.063 17.322", "Si 3.829 5.435 7.717", "Si -5.795 6.774 7.717", "Si 1.904 2.703 9.626", "Si -3.870 9.506 9.626", "Si 3.830 5.424 11.548", "Si -5.794 6.785 11.548", "Si 1.905 2.702 13.471", "Si -3.869 9.507 13.471", "Si 3.831 5.424 15.395", "Si -5.793 6.785 15.395", "Si 1.907 2.702 17.319", "Si -3.867 9.507 17.320", "Si -0.021 5.435 7.717", "Si 1.904 6.774 7.717", "Si -1.946 2.703 9.626", "Si -0.021 4.062 9.626", "Si -0.020 5.424 11.549", "Si 1.905 6.785 11.548", "Si -1.944 2.702 13.472", "Si -0.019 4.063 13.472", "Si -0.019 5.424 15.397", "Si 1.906 6.785 15.396", "Si -1.943 2.702 17.321", "Si -0.018 4.063 17.322", "H -3.870 4.567 6.501", "H -1.946 7.642 6.501", "H -3.870 10.011 6.500", "H -5.794 7.641 6.500", "H -0.020 4.567 6.501", "H -1.945 2.198 6.501", "Si -3.867 5.424 19.248", "Si -1.942 6.785 19.248", "Si -1.942 8.145 21.174", "Si -3.866 4.063 21.173", "Si -3.866 5.423 23.099", "Si -1.941 6.785 23.100", "Si -1.941 8.144 25.027", "Si -3.866 4.062 25.026", "Si -3.866 5.420 26.955", "Si -1.942 6.783 26.956", "Si -1.943 8.137 28.888", "Si -3.867 4.055 28.883", "Si 3.833 5.424 19.244", "Si -5.791 6.786 19.243", "Si 1.909 2.703 21.166", "Si -3.866 9.508 21.168", "Si 3.835 5.425 23.091", "Si -5.789 6.786 23.088", "Si 1.911 2.705 25.009", "Si -3.863 9.509 25.014", "Si 3.839 5.428 26.936", "Si -5.786 6.789 26.928", "Si 1.916 2.714 28.841", "Si -3.856 9.514 28.859", "Si -0.017 5.424 19.247", "Si 1.908 6.785 19.245", "Si -1.942 2.702 21.169", "Si -0.017 4.063 21.172", "Si -0.016 5.424 23.098", "Si 1.909 6.785 23.093", "Si -1.941 2.702 25.017", "Si -0.016 4.064 25.024", "Si -0.016 5.424 26.952", "Si 1.911 6.784 26.940", "Si -1.939 2.699 28.863", "Si -0.016 4.065 28.880", "Si -3.873 5.412 30.814", "Si -1.949 6.777 30.822", "Si -1.957 8.107 32.773", "Si -3.889 4.034 32.742", "Si -3.887 5.393 34.677", "Si -1.949 6.738 34.726", "Si -2.080 7.944 36.746", "Si -4.039 3.983 36.582", "Si -3.848 10.880 30.779", "Si -5.777 6.797 30.752", "Si 1.938 2.745 32.643", "Si -3.837 9.536 32.710", "Si 0.026 0.054 34.607", "Si -5.761 6.829 34.536", "Si 2.049 2.935 36.284", "Si -3.714 9.740 36.615", "Si -0.017 5.426 30.813", "Si 1.913 6.780 30.781", "Si -1.945 2.708 32.690", "Si -0.016 4.061 32.741", "Si -0.009 5.392 34.701", "Si 1.890 6.778 34.590", "Si -2.051 2.660 36.531", "Si -0.061 4.017 36.655", "Ti 1.283 3.524 38.951", "Ti -7.450 5.613 38.976", "Si -0.340 5.495 38.693", "Si -1.035 2.499 38.875", "Ti -1.170 4.171 40.784", "Ti 1.240 3.502 42.593", "Ti -7.474 5.580 42.590", "Ti 1.639 6.272 40.656", "Si 0.246 1.966 40.794", "Si -0.033 5.640 42.552", "Si -1.223 2.342 42.585", "Si -4.755 9.577 40.792", "Ti -1.151 4.175 44.399", "Ti 1.645 6.260 44.406", "Si 0.252 1.948 44.417", "Si -4.762 9.583 44.425", "Ti -2.688 6.306 38.860", "Ti -3.601 2.720 38.799", "Si -3.770 8.521 38.936", "Si -5.036 4.799 38.818", "Ti -5.006 6.885 40.763", "Ti -2.602 6.204 42.540", "Ti -3.651 2.860 42.541", "Ti -2.185 8.980 40.799", "Si -3.597 4.656 40.682", "Si -3.902 8.329 42.608", "Si -5.032 5.088 42.573", "Si -0.919 6.832 40.683", "Ti -5.015 6.884 44.422", "Ti -2.191 8.996 44.403", "Si -3.590 4.670 44.398", "Si -0.912 6.859 44.396", "Si -5.215 6.891 38.025", "Si 1.828 6.035 37.887", "Ti 1.243 3.489 46.245", "Ti -7.487 5.585 46.249", "Si -0.045 5.621 46.237", "Si -1.210 2.359 46.239", "Ti -1.163 4.175 48.072", "Ti 1.244 3.483 49.911", "Ti -7.496 5.581 49.913", "Ti 1.651 6.263 48.072", "Si 0.250 1.952 48.071", "Si -0.045 5.618 49.897", "Si -1.207 2.355 49.897", "Si -4.760 9.579 48.072", "Ti -1.162 4.168 51.736", "Ti 1.244 3.487 53.567", "Ti -7.494 5.583 53.567", "Ti 1.649 6.264 51.736", "Si 0.251 1.951 51.736", "Si -0.045 5.616 53.567", "Si -1.208 2.355 53.567", "Si -4.762 9.579 51.736", "Ti -2.606 6.205 46.234", "Ti -3.646 2.857 46.238", "Si -3.887 8.338 46.244", "Si -5.050 5.076 46.240", "Ti -5.014 6.892 48.073", "Ti -2.607 6.204 49.912", "Ti -3.648 2.858 49.912", "Ti -2.193 8.986 48.073", "Si -3.598 4.673 48.069", "Si -3.894 8.339 49.897", "Si -5.054 5.077 49.898", "Si -0.912 6.856 48.069", "Ti -5.011 6.890 51.736", "Ti -2.606 6.209 53.567", "Ti -3.645 2.861 53.567", "Ti -2.201 8.986 51.736", "Si -3.599 4.673 51.736", "Si -3.894 8.338 53.567", "Si -5.058 5.077 53.567", "Si -0.912 6.857 51.736"], "doped": ["Si -3.870 5.435 7.721", "Si -1.946 6.774 7.721", "Si -1.946 8.147 9.630", "Si -3.870 4.062 9.630", "Si -3.867 5.427 11.553", "Si -1.942 6.789 11.555", "Si -1.939 8.153 13.479", "Si -3.864 4.071 13.480", "Si -3.861 5.435 15.405", "Si -1.936 6.797 15.407", "Si -1.934 8.161 17.332", "Si -3.858 4.079 17.333", "Si 3.829 5.435 7.721", "Si -5.795 6.774 7.721", "Si 1.904 2.703 9.629", "Si -3.870 9.506 9.629", "Si 3.833 5.427 11.552", "Si -5.792 6.789 11.554", "Si 1.910 2.709 13.477", "Si -3.864 9.516 13.479", "Si 3.838 5.435 15.403", "Si -5.786 6.797 15.405", "Si 1.916 2.717 17.329", "Si -3.858 9.523 17.331", "Si -0.021 5.435 7.721", "Si 1.904 6.774 7.721", "Si -1.946 2.703 9.630", "Si -0.021 4.062 9.630", "Si -0.017 5.427 11.553", "Si 1.908 6.789 11.555", "Si -1.939 2.709 13.478", "Si -0.014 4.071 13.480", "Si -0.012 5.435 15.405", "Si 1.913 6.797 15.406", "Si -1.934 2.717 17.330", "Si -0.009 4.079 17.333", "H -3.870 4.567 6.505", "H -1.946 7.642 6.505", "H -3.870 10.011 6.504", "H -5.794 7.641 6.504", "H -0.020 4.567 6.505", "H -1.945 2.198 6.504", "Si -3.856 5.443 19.259", "Si -1.931 6.805 19.261", "Si -1.928 8.168 21.187", "Si -3.853 4.087 21.188", "Si -3.850 5.450 23.114", "Si -1.925 6.812 23.117", "Si -1.923 8.174 25.044", "Si -3.848 4.093 25.044", "Si -3.846 5.455 26.972", "Si -1.921 6.818 26.976", "Si -1.921 8.175 28.909", "Si -3.845 4.094 28.902", "Si 3.844 5.443 19.255", "Si -5.780 6.805 19.256", "Si 1.922 2.726 21.180", "Si -3.852 9.531 21.182", "Si 3.851 5.452 23.106", "Si -5.774 6.814 23.106", "Si 1.929 2.735 25.028", "Si -3.845 9.540 25.032", "Si 3.859 5.462 26.954", "Si -5.766 6.824 26.953", "Si 1.938 2.752 28.869", "Si -3.834 9.552 28.880", "Si -0.006 5.443 19.258", "Si 1.919 6.805 19.258", "Si -1.928 2.725 21.183", "Si -0.003 4.087 21.186", "Si 0.000 5.451 23.112", "Si 1.925 6.813 23.109", "Si -1.922 2.732 25.034", "Si 0.003 4.095 25.041", "Si 0.005 5.459 26.969", "Si 1.931 6.820 26.959", "Si -1.916 2.739 28.882", "Si 0.007 4.105 28.900", "Si -3.849 5.455 30.832", "Si -1.923 6.818 30.847", "Si -1.930 8.152 32.797", "Si -3.863 4.080 32.759", "Si -3.852 5.441 34.692", "Si -1.918 6.789 34.753", "Si -2.085 7.981 36.780", "Si -4.062 4.025 36.581", "Si -3.824 10.921 30.799", "Si -5.753 6.840 30.785", "Si 1.966 2.783 32.685", "Si -3.811 9.581 32.730", "Si 0.049 0.090 34.633", "Si -5.735 6.868 34.588", "Si 2.058 3.002 36.320", "Si -3.678 9.779 36.620", "Si 0.010 5.468 30.833", "Si 1.939 6.825 30.803", "Si -1.915 2.760 32.711", "Si 0.017 4.108 32.762", "Si 0.023 5.452 34.712", "Si 1.923 6.836 34.614", "Si -2.035 2.724 36.556", "Si -0.036 4.090 36.677", "Ti 1.298 3.565 38.990", "Ti -7.498 5.478 38.984", "Si -0.369 5.534 38.725", "Si -1.015 2.484 38.856", "Ti -1.175 4.171 40.781", "Ti 1.237 3.481 42.586", "Ti -7.485 5.559 42.574", "Ti 1.641 6.246 40.629", "Si 0.250 1.935 40.762", "Si -0.030 5.630 42.555", "Si -1.217 2.329 42.564", "Si -4.771 9.538 40.802", "Ti -1.161 4.161 44.392", "Ti 1.647 6.257 44.398", "Si 0.245 1.935 44.407", "Si -4.767 9.578 44.425", "Ti -2.666 6.547 38.996", "Ti -3.618 2.747 38.787", "C -4.058 8.397 39.422", "Si -5.025 4.962 38.727", "Ti -5.006 6.895 40.808", "Ti -2.609 6.196 42.530", "Ti -3.640 2.864 42.549", "Ti -2.257 8.968 40.673", "Si -3.612 4.670 40.642", "Si -3.887 8.327 42.633", "Si -5.048 5.036 42.549", "Si -0.884 6.876 40.723", "Ti -5.024 6.865 44.407", "Ti -2.190 8.987 44.420", "Si -3.598 4.667 44.390", "Si -0.914 6.851 44.390", "Si -4.833 7.220 38.108", "Si 1.802 6.038 37.881", "Ti 1.240 3.480 46.239", "Ti -7.489 5.575 46.246", "Si -0.046 5.614 46.231", "Si -1.211 2.352 46.235", "Ti -1.164 4.170 48.069", "Ti 1.242 3.481 49.910", "Ti -7.497 5.579 49.912", "Ti 1.650 6.259 48.070", "Si 0.248 1.947 48.068", "Si -0.047 5.616 49.895", "Si -1.207 2.353 49.896", "Si -4.763 9.575 48.070", "Ti -1.162 4.168 51.736", "Ti 1.244 3.487 53.567", "Ti -7.494 5.583 53.567", "Ti 1.649 6.264 51.736", "Si 0.251 1.951 51.736", "Si -0.045 5.616 53.567", "Si -1.208 2.355 53.567", "Si -4.762 9.579 51.736", "Ti -2.606 6.197 46.229", "Ti -3.646 2.851 46.232", "Si -3.894 8.328 46.240", "Si -5.050 5.071 46.239", "Ti -5.016 6.887 48.068", "Ti -2.607 6.202 49.911", "Ti -3.648 2.856 49.910", "Ti -2.196 8.982 48.070", "Si -3.598 4.669 48.067", "Si -3.895 8.337 49.895", "Si -5.054 5.075 49.897", "Si -0.913 6.851 48.064", "Ti -5.011 6.890 51.736", "Ti -2.606 6.209 53.567", "Ti -3.645 2.861 53.567", "Ti -2.201 8.986 51.736", "Si -3.598 4.673 51.736", "Si -3.894 8.338 53.567", "Si -5.058 5.077 53.567", "Si -0.912 6.857 51.736"]}, "notes_on_the_results": {"warnings": ["In r²SCAN the fit leaves TiSi under a mean pressure of 5.2 GPa, which can move a misfitting dopant's energy there by tenths of an eV from a relaxed film's.", "Inside TiSi, r²SCAN puts C 0.33 eV lower as an interstitial, so the main value from there isn't counted from its lowest site."]}, "run_times": ["r²SCAN relaxation in our DFT code, 29 runs (176 to 177 atoms): 305 to 612 s each on 16 vCPUs (AMD EPYC).", "search of the dopant's sites with the learned potential PET-MAD (176 atoms): 627 s on 16 vCPUs (Intel Xeon).", "r²SCAN single point in our DFT code, 29 runs (2 to 177 atoms): 3 to 779 s each on 16 vCPUs (AMD EPYC, Intel Xeon).", "HSE06 single point in our DFT code, 10 runs (176 atoms): 299 to 496 s each on 32 vCPUs (AMD EPYC, Intel Xeon).", "r²SCAN relaxation in our DFT code, 5 runs (352 atoms): 322 to 517 s each on 32 vCPUs (AMD EPYC).", "r²SCAN single point in our DFT code, 5 runs (352 atoms): 238 to 670 s each on 32 vCPUs (AMD EPYC, Intel Xeon).", "r²SCAN band edges of a bulk crystal in our DFT code, 2 runs (2 atoms): 5 s each on 16 vCPUs (AMD EPYC).", "HSE06 band edges of a bulk crystal in our DFT code (2 atoms): 7 s on 16 vCPUs (AMD EPYC)."]}